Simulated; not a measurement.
{"formula": "K6U5V2O23", "space_group": "P2_1/c", "property": "relaxed structure and formation energy", "method": {"name": "r²SCAN", "program": "dft", "known_error": "On compounds of Pa to Cm in our tests, with or without rVV10, it missed over 50 measured formation enthalpies by 0.07 to 0.08 eV per atom and 147 volumes by 2.2% on average. Its competing phases and elements may have used any of our builds. Put on one zero, their energies agreed within 0.13 meV per atom in nine of ten, but about one magnetic run in fifty ended in another state."}, "notes": ["The values with spin–orbit coupling rest on a further run, with no atom moved. All the others leave it out. With Pa to Cm we haven't tested the coupling's effect on the formation energy against measurement, and it can differ much between functionals and between programs.", "The hull is built from a list of measured and predicted phases of these elements, in the same method. Most of those were relaxed by a learned potential and then loosely by DFT, which in a few left the potential's cell as it was.", "In our tests the cohesive energies of 22 transition metals missed by 0.4 eV per atom on average, and a compound carries its elements' errors in proportion.", "In our tests the cohesive energies of Th to Cm missed by up to 1 eV per atom.", "A label such as K1 counts that element's sites, in the structure's order.", "The formation energy is relative to bcc K, α-U, bcc V and O₂ molecules.", "Our list of phases has no other structure of this formula, so none was compared.", "Uranium has no stable isotope, so this crystal is radioactive.", "Where empty 5f levels set the gap, that in r²SCAN can be far narrower than a hybrid functional's, and we haven't tested it against measurement.", "With spin–orbit coupling a gap in r²SCAN is usually too narrow, so it needn't be nearer the real one than the gap without."], "caution": "Some of these results are doubtful; see the notes after them.", "structure": {"cell": {"a": 6.925, "b": 24.892, "c": 7.17, "beta": 99.08}, "sites": [["K", "4e", 0.2844, 0.2035, 0.7264], ["K", "4e", 0.3678, 0.1134, 0.2304], ["K", "4e", 0.454, 0.0386, 0.7342], ["U", "2a", 0, 0, 0], ["U", "4e", 0.0923, 0.5816, 0.0147], ["U", "4e", 0.1555, 0.6425, 0.5293], ["V", "4e", 0.2865, 0.7032, 0.0468], ["O", "2c", 0, 0, 0.5], ["O", "4e", 0.0618, 0.5712, 0.3266], ["O", "4e", 0.0978, 0.5679, 0.7], ["O", "4e", 0.103, 0.1608, 0.9982], ["O", "4e", 0.1617, 0.1071, 0.5348], ["O", "4e", 0.191, 0.7342, 0.5386], ["O", "4e", 0.1898, 0.664, 0.8522], ["O", "4e", 0.21, 0.6623, 0.218], ["O", "4e", 0.2595, 0.0215, 0.0258], ["O", "4e", 0.351, 0.5592, 0.0611], ["O", "4e", 0.4196, 0.6285, 0.5698], ["O", "4e", 0.4712, 0.2069, 0.4245]], "relaxed_in": "r²SCAN", "before_relaxation": {"source": "a measured one from the Crystallography Open Database", "space_group": "P2_1/c", "cell": {"a": 6.856, "b": 24.797, "c": 7.135, "beta": 98.79}, "sites": [["K", "4e", 0.2518, 0.2111, 0.7101], ["K", "4e", 0.3671, 0.1127, 0.2297], ["K", "4e", 0.4494, 0.0394, 0.7324], ["U", "2a", 0, 0, 0], ["U", "4e", 0.0929, 0.5816, 0.0144], ["U", "4e", 0.1549, 0.6419, 0.5282], ["V", "4e", 0.288, 0.7033, 0.0457], ["O", "2c", 0, 0, 0.5], ["O", "4e", 0.062, 0.573, 0.325], ["O", "4e", 0.094, 0.57, 0.704], ["O", "4e", 0.103, 0.161, 0.998], ["O", "4e", 0.161, 0.107, 0.531], ["O", "4e", 0.187, 0.735, 0.536], ["O", "4e", 0.19, 0.66, 0.848], ["O", "4e", 0.206, 0.662, 0.217], ["O", "4e", 0.263, 0.021, 0.029], ["O", "4e", 0.354, 0.56, 0.058], ["O", "4e", 0.42, 0.628, 0.567], ["O", "4e", 0.466, 0.207, 0.423]]}}, "values": {"formation_energy_eV_per_atom": -2.978, "energy_above_hull_meV_per_atom": 0, "cohesive_energy_eV_per_atom": 5.95, "band_gap_eV": 2.13, "gap_is_direct": true, "least_direct_gap_eV": 2.13, "density_g_per_cm3": 5.16, "volume_Å3_per_atom": 16.95, "magnetic_order": "none", "formation_energy_with_spin_orbit_eV_per_atom": -3.0, "band_gap_with_spin_orbit_eV": 1.77, "least_direct_gap_with_spin_orbit_eV": 1.77, "dimensions_of_bonding": 3, "is_polar": false, "nearest_neighbours_Å": {"V–O": 1.66, "U–O": 1.83, "K–O": 2.56}, "neighbours": {"K1": "6 O (5 at 2.69 to 2.98 and 1 at 3.39 Å) [4 more O at 3.83 to 3.90 Å]", "K2": "8 O at 2.56 to 3.13 Å", "K3": "7 O at 2.69 to 3.15 Å [1 more O at 3.46 Å]", "U1": "6 O (2 at 1.86, 2 at 2.24 and 2 at 2.25 Å, the nearest two 180° apart) [UO₆ octahedron, uneven bonds, angles 72 to 108°]", "U2 and U3": "7 O (2 at 1.83 to 1.86 and 5 at 2.13 to 2.54 Å, the nearest two 175 to 177° apart) [distorted UO₇ pentagonal bipyramid]", "V": "4 O at 1.66 to 1.75 Å [VO₄ tetrahedron, angles 97 to 114°]", "O1": "2 U at 2.13 Å (180° apart)", "O2 and O3": "3 U at 2.24 to 2.32 Å and 1 K at 3.12 to 3.15 Å", "O4": "1 U at 1.83 Å and 2 K at 2.56 and 2.70 Å", "O5, O9, O10 and O11": "1 U at 1.84 to 1.86 Å and 3 K at 2.63 to 2.98 Å", "O6": "1 V at 1.69 Å and 1 U at 2.30 Å", "O7 and O8": "1 V at 1.74 to 1.75 Å, 2 U at 2.35 to 2.54 Å and 1 K at 3.13 to 3.39 Å", "O12": "1 V at 1.66 Å and 3 K (1 at 2.69, 1 at 2.75 and 1 at 2.84 Å)"}, "shortest_distances_of_other_pairs_Å": {"U–V": 3.31, "K–V": 3.47, "U–U": 3.7, "K–U": 3.87, "K–K": 3.97}, "lowest_mixture_of_other_formulas": [{"formula": "K2U2O7", "space_group": "P2_1", "share_of_atoms": 0.55, "formation_energy_eV_per_atom": -3.075, "structure_is_from": "the Materials Project"}, {"formula": "KUVO6", "space_group": "P2_1/c", "share_of_atoms": 0.35, "formation_energy_eV_per_atom": -2.918, "structure_is_from": "the Materials Project"}, {"formula": "K5V3O10", "space_group": "P4_12_12", "share_of_atoms": 0.1, "formation_energy_eV_per_atom": -2.498, "structure_is_from": "the Materials Project"}], "energy_above_that_mixture_meV_per_atom": -15}, "measured": ["Measured at an unlisted temperature: a = 6.856 Å, b = 24.797 Å, c = 7.135 Å and β = 98.79° (Dion et al., Journal of Solid State Chemistry 155, 342, 2000; COD 1525898). The relaxed volume is 1.8% larger. In the measured cell, the relaxed fractional coordinates put the farthest atom 0.30 Å from its measured place.", "Measured: volume 16.65 Å³/atom (diffraction)."], "notes_on_the_results": {"notes": ["DFT reaches this structure both by itself and after a learned potential has taken the relaxation's first steps. No distortion of lower symmetry was looked for, except any that an order of spins or orbitals brings, so the crystal may be unstable against one.", "Through its 6 O, U1 shares edges with 2 U, and corners with 4 U (U–O–U 133 to 134°). Through its 7 O, U2 shares edges with 2 U and 1 V, and corners with 3 U. Through its 7 O, U3 shares edges with 3 U, and corners with 3 V. Through its 4 O, V shares an edge with 1 U, and corners with 3 U. That count leaves out K.", "The relaxed crystal is itself among the listed phases, one from the Materials Project, and the Materials Project or the COD lists a sample in its space group.", "No moments survive from a start with parallel spins.", "The band gap is direct, at Γ. The conduction bands are as low at the zone-boundary point k = (0.5, 0, 0), to within 0.01 eV. Here k is in the reciprocal axes of the conventional cell.", "Its band edges weren't searched for again with spin–orbit coupling, so its gap with that may be too wide."]}, "run_times": {"relaxation_and_ground_state": ["The learned potential PET-OMat, first guess at the structure, which DFT may not use (72 atoms): 22 s on 4 vCPUs (AMD EPYC).", "r²SCAN single point, 4 runs (72 atoms): from 26 s (9 k-points) to 66 s (12 k-points, spin-polarised) on 16 vCPUs (Intel Xeon), summing to 3.7 min.", "r²SCAN relaxation, 2 runs (72 atoms, 9 steps): 3.7 min (12 k-points) and 6.2 min (9 k-points) on 16 vCPUs.", "r²SCAN single point with band energies, 2 runs (72 atoms, 12 k-points): 59 s (bands at 27 k-points) and 2.0 min (bands at 52 k-points) on 16 vCPUs (Intel Xeon).", "r²SCAN+SOC single point with band energies (72 atoms, 9 k-points, bands at 12 k-points): 2.4 min on 16 vCPUs (Intel Xeon).", "Together these used 5.1 vCPU-hours."]}}